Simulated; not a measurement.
{"formula": "Ba2RuCuGa6", "space_group": "R-3m", "property": "Mössbauer parameters", "of": {"nucleus": "99Ru"}, "method": {"name": "r²SCAN", "program": "dft", "known_error": "In our tests its isomer shifts missed 11 measured ones by 0.06 mm/s on average, of a range of 1.9."}, "notes": ["The parameters are for atoms at rest. Velocities are for the γ ray of 89.4 keV. The coupling is eQVzz, for the excited level's tabulated quadrupole moment Q of +231 mb (Stone, IAEA, INDC(NDS)-0833, 2021).", "The isomer shift is against Ru metal, from the density at the nucleus by a straight line that is fitted to the measured shifts of 11 sites. Four of those are complex ions, which we calculated in salts of our own choice. We haven't compared this nucleus's calculated couplings with measured ones."], "values": {"sites": {"Ru": {"isomer_shift_mm_per_s": -0.38, "quadrupole_coupling_mm_per_s": 0.13, "Vzz_1e21_V_per_m2": 1.72, "asymmetry": 0.01, "Vzz_axis": "along c"}}}, "structure": {"cell": {"a": 6.598, "c": 17.478}, "sites": [["Ba", "6c", 0, 0, 0.2101], ["Ru", "3a", 0, 0, 0], ["Cu", "3b", 0, 0, 0.5], ["Ga", "18h", 0.1358, 0.8642, 0.6121]], "relaxed_in": "r²SCAN", "starting_structure": "a calculated one from the Alexandria database"}, "ground_state": {"method": "r²SCAN", "program": "dft", "energy_above_hull_meV_per_atom": 83, "magnetic_order": "none"}, "notes_on_the_results": {"notes": ["By Löwdin's projections, Ru's d orbitals hold 7.56 electrons, and dxy + dx²−y² − (dxz + dyz)/2 − dz² is −0.08, with z along the axis of Vzz. These counts move charge from anions to cations, so they compare only between sites with like neighbours, and to about 0.03 electron. A positive imbalance makes Vzz more positive, but uneven p orbitals, which aren't counted, often outweigh it.", "The remaining notes are on the crystal's structure and ground state.", "The crystal's relaxation began in space group C2/m with 10 atoms in the primitive cell, and ended within 0.03 Å of the higher symmetry of space group R-3m."]}, "run_times": {"this_property": ["r²SCAN single point with electric field gradients, 2 runs (10 atoms): 42 s (2,000 k-points) and 43 s (864 k-points) on 16 vCPUs.", "r²SCAN single point (10 atoms, 432 k-points): 17 s on 16 vCPUs (AMD EPYC).", "Together these used 27 vCPU-minutes."]}}